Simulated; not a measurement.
{"formula": "Cu4ScS4", "space_group": "I-42m", "property": "plasma frequency and Fermi velocity", "method": {"name": "r²SCAN", "program": "The DFT code and BoltzTraP2 26.3.1", "known_error": "In our tests on 28 metals, its plasma frequencies missed the measured ones by 13% in the median and were mostly too high, most of all in the magnets Fe and FeSn, at 1.7 and 2.6 times the measured."}, "notes": ["BoltzTraP2 interpolated the bands from 153 irreducible k-points. The sums over the Fermi surface are at 300 K, without spin–orbit coupling. The plasma frequency is Drude's, unscreened. All electrons are taken to have one mean free path λ, which isn't calculated. Correlations that make electrons heavier are left out."], "structure": {"cell": {"a": 5.469, "c": 10.747}, "sites": [["Cu", "4c", 0, 0.5, 0], ["Cu", "4e", 0, 0, 0.2566], ["Sc", "2a", 0, 0, 0], ["S", "8i", 0.2457, 0.2457, 0.372]], "relaxed_in": "r²SCAN", "starting_structure": "a calculated one from the Alexandria database"}, "values": {"plasma_frequency_eV": 2.24, "rms_fermi_velocity_1e5_m_per_s": 2.33, "resistivity_times_mean_free_path_1e-16_ohm_m2": 23.9, "lowest_plasma_frequency_eV": 2.23, "highest_plasma_frequency_eV": 2.25, "resistivity_times_mean_free_path_along_best_axis_1e-16_ohm_m2": 23.4, "resistivity_times_mean_free_path_along_worst_axis_1e-16_ohm_m2": 24.8}, "ground_state": {"method": "r²SCAN", "program": "dft", "energy_above_hull_meV_per_atom": 118, "magnetic_order": "none"}, "notes_on_the_results": {"notes": ["The plasma frequency is 2.25 eV in the ab plane and 2.23 along c, with a root mean square of 2.24. On their own k-mesh, these sums have 0.63 states per eV and atom at the Fermi level.", "The resistivity times λ is 23.4 × 10⁻¹⁶ Ω m² in the ab plane and 24.8 along c, with a harmonic mean of 23.9."]}, "run_times": {"this_property": ["r²SCAN single point with band energies (9 atoms, 245 k-points, bands at 50 k-points): 20 s on 4 vCPUs (Intel Xeon).", "r²SCAN single point with band energies, 2 runs (9 atoms, 245 k-points): 9 s (bands at 153 k-points) and 11 s (bands at 320 k-points) on 16 vCPUs.", "BoltzTraP2, band interpolation and Boltzmann transport, 2 runs (9 atoms, 3 bands): 2 s (50 irreducible k-points) and 2 s (153 irreducible k-points) on 4 vCPUs (AMD EPYC).", "Together these used 6.9 vCPU-minutes."]}}